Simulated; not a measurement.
{"formula": "Na3Mn2ZrSe6", "space_group": "C2/m", "property": "band gap", "method": {"name": "HSE06, without phonons or spin–orbit coupling", "program": "dft", "known_error": "In our tests HSE06 and r²SCAN disagreed on which magnets are half-metals, as on Co₂MnSi and Co₂FeSi, and we have no test of one spin's gap against measurement."}, "notes": ["HSE06 exaggerates a metal's splitting of the spins, and can make a half-metal of one that really has no such gap, or no moments.", "The calculation keeps the crystal's symmetry, so it could miss a gap that needs orbitals or charges to order, or atoms to pair.", "The remaining notes are on the crystal's structure and ground state.", "Without a U, r²SCAN can turn an insulating sulfide or selenide with moments into a metal, as r²SCAN did GaV₄S₈ in our tests, though most such metals had no gap in HSE06 either.", "r²SCAN can give a metal moments that are too large, or that the real one lacks, and can choose the wrong order."], "values": {"band_gap_eV": 0.0, "gap_of_one_spin_eV": 2.1}, "structure": {"cell": {"a": 6.813, "b": 11.479, "c": 7.284, "beta": 108.71}, "sites": [["Na", "2a", 0, 0, 0], ["Na", "4g", 0, 0.3349, 0], ["Mn", "4h", 0, 0.1687, 0.5], ["Zr", "2d", 0, 0.5, 0.5], ["Se", "4i", 0.2303, 0, 0.7096], ["Se", "8j", 0.2332, 0.3312, 0.7193]], "relaxed_in": "r²SCAN", "starting_structure": "a calculated one from the Alexandria database"}, "ground_state": {"method": "r²SCAN", "program": "dft", "energy_above_hull_meV_per_atom": 19, "band_gap_eV": 0.0, "magnetic_order": "ferromagnetic"}, "notes_on_the_results": {"notes": ["It is a half-metal in HSE06: the minority spin has a gap of 2.10 eV, with the Fermi level about 0.5 eV above the gap's lower edge.", "In r²SCAN it is a half-metal too.", "The remaining notes are on the crystal's structure and ground state.", "The ground state's Fermi level lies about 0.4 eV below a gap of about 0.7 eV, with 1 hole between them for every 12 atoms."]}, "run_times": {"this_property": ["HSE06 single point with band energies, 2 runs (12 atoms, 63 k-points, bands at 15 k-points, spin-polarised): 2.2 to 2.8 min each on 16 vCPUs (Intel Xeon).", "PBEsol+U single point, 2 runs (12 atoms, 12 k-points, spin-polarised): 7 to 8 s each on 4 vCPUs.", "PBEsol+U search for the lowest filling of the orbitals (12 atoms, 12 k-points, spin-polarised, light settings): 11 s on 4 vCPUs (Intel Xeon).", "Together these used 82 vCPU-minutes."]}}